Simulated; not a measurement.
{"material": "amorphous SiO₂/largely crystalline HfO₂ with an oxide layer of 75% Mo and 25% Pb", "family": "dipole layers between amorphous silica and largely crystalline hafnia", "design": {"dopant": "Mo", "codopant": "Pb", "share": 25}, "added_cations_1e14_per_cm2": {"Mo": 5.44, "Pb": 1.81}, "method": "Learned potentials made this structure. NEP89 quenched the two films, and PET-MAD relaxed them, and then, with every mass set to 25 u, melted the middle of the stack at 5000 K, held it at 3200 K for 4.5 ps, cooled it to 1400 K in 9 ps and then to 100 K, and relaxed it. r²SCAN at 500 eV (PAW, Γ point, dipole correction) then relaxed it for up to 12 steps, towards 0.12 eV/Å. Atoms tagged 0 stayed where the potentials put them, and those tagged 2 moved as one body. The undoped stacks' and crystalline oxides' values were calculated beforehand in the DFT code, with the same PAW files. A threshold shift is the vacuum step of a blank, which is the same stack with a layer of HfO₂, less this stack's.", "check_against_measurements": "This method missed its check: for six elements, differences between mean shifts were 0.32 V off, where 0.25 was allowed and predicting no change gives 0.44. That supports a large change's direction, and not its size. The other quantities are unchecked. No measured shift was compared for Mo. No measured shift was compared for Pb.", "limits": "There is no silicon channel, gate metal or fixed charge, and the layer was put at the interface by hand. The potentials have no explicit long-range electrostatics. PET-MAD's energies favour large dipoles more than r²SCAN's do, so it probably exaggerates differences between layers. The slab's free faces can set its gap. The melt's height is fixed by an assumed volume for each oxide, which the added thickness mostly repeats.", "note": "This is one small glass. Its step scatters from glass to glass by 0.6 to 1.2 V, depending on the layer, so only the mean of many is a prediction. A state's shares are as the DFT code divides it among the atoms, and another division would give other shares.", "zero_of_the_shifts": "The blank only adds HfO₂ to HfO₂, which should shift nothing, yet its vacuum step lies 0.26 ± 0.05 V from that of the stack with no layer, for an unknown cause. So the zero of these shifts is unsure by about that much, and those from the blank were mostly more negative than the measured ones.", "threshold_shift_of_all_cells_V": {"mean": -0.467, "standard_error": 0.072, "cells": 124, "mean_from_the_stack_with_no_layer": -0.209}, "r2SCAN": {"vacuum_step_hafnia_less_silica_eV": -0.028, "slab_gap_eV": 1.358, "highest_filled_state_shares": {"O": 0.79, "Si": 0.0, "Hf": 0.04, "Pb": 0.15, "Mo": 0.01}, "lowest_empty_state_shares": {"O": 0.36, "Si": 0.03, "Hf": 0.0, "Pb": 0.0, "Mo": 0.61}, "threshold_shift_V": -1.794, "largest_force_left_eV_per_angstrom": 0.355, "dopants": {"Mo": {"effective_coordination_number": 3.95, "oxygen_bond_angstrom": 1.783, "share_of_its_oxygens_on_Si": 0.31, "share_of_its_oxygens_on_Hf": 0.38}, "Pb": {"effective_coordination_number": 4.31, "oxygen_bond_angstrom": 2.445, "share_of_its_oxygens_on_Si": 0.11, "share_of_its_oxygens_on_Hf": 0.89}}, "Si_O_Si_bridges": 42, "oxygens_on_one_Si": 12, "O_O_bonds": 0}, "structure_from_the_learned_potentials": {"cell_angstrom": [10.5, 10.5, 31.0], "elements": "O O Si O O O O O O Si Si Si Si O O Si O Si O O O Si Si O O Si O O Si O O O O Si O Si Si O O Si O O O O O O O O Si O O O Si O O O O Si Si Si Si O Si Si O O O O O Si O O Hf O O Hf O Hf Hf O O O Hf Hf O O Hf O Hf O Hf O O O Hf O Hf O O O O O Hf O O O O O O O O O O O O O O O O Hf O O Hf Hf O O O Hf O O Hf Hf O O O Hf O O Hf Hf O Hf Hf Hf O O O O O O Pb O O O Mo Mo Mo Mo O O Mo O O O O Mo O O O Pb O O", "tags": "1100100101001000111011101110101010011110011010010110010101100001001110102121212121212111222222121111122122221112111121111112112222112222122121221111111111111111111111111111", "positions_angstrom": [[0.668, 4.844, 10.711], [4.466, 8.464, 10.128], [0.344, 5.976, 6.408], [9.718, 9.804, 5.596], [3.285, 4.832, 9.773], [4.152, 6.838, 8.094], [7.251, 0.693, 5.48], [7.558, 3.594, 13.83], [0.529, 8.757, 7.715], [6.815, 0.208, 11.49], [0.458, 9.596, 9.087], [3.5, 6.407, 6.667], [4.758, 6.438, 13.752], [6.832, 5.11, 6.958], [0.654, 3.058, 8.139], [5.507, 4.121, 6.826], [6.896, 0.066, 9.9], [8.677, 8.599, 11.144], [8.124, 5.657, 9.3], [6.113, 8.684, 8.1], [1.985, 2.582, 10.218], [4.841, 4.289, 9.795], [7.342, 6.044, 10.62], [4.323, 5.068, 6.21], [0.536, 9.907, 12.251], [1.628, 8.76, 11.633], [4.943, 4.964, 13.082], [5.189, 3.599, 8.334], [0.693, 2.074, 9.424], [5.562, 2.706, 5.954], [5.138, 7.488, 12.564], [8.28, 10.356, 7.684], [7.043, 1.686, 12.064], [6.818, 10.139, 8.367], [4.544, 0.043, 5.564], [2.154, 4.138, 10.715], [4.236, 3.637, 12.507], [5.459, 10.041, 12.014], [9.598, 9.106, 9.898], [5.759, 1.071, 6.117], [3.595, 9.379, 7.714], [5.801, 6.375, 14.979], [4.855, 3.228, 11.036], [9.48, 6.137, 7.337], [2.686, 4.066, 12.234], [8.721, 3.647, 7.688], [3.735, 7.748, 5.705], [1.677, 9.235, 10.077], [0.486, 8.895, 6.08], [10.107, 1.833, 10.718], [7.394, 7.676, 10.71], [1.92, 6.02, 6.885], [4.563, 8.34, 8.518], [3.994, 1.084, 15.73], [1.916, 9.595, 5.636], [5.856, 5.47, 10.342], [0.292, 7.362, 5.511], [4.556, 8.737, 11.726], [5.037, 2.03, 14.972], [8.717, 0.44, 6.212], [3.476, 9.358, 6.086], [0.119, 4.393, 5.929], [10.071, 3.192, 6.923], [7.493, 2.04, 13.604], [9.642, 1.796, 6.21], [0.574, 0.648, 8.711], [3.242, 6.738, 14.24], [3.063, 9.064, 12.276], [6.46, 1.299, 14.602], [8.234, 5.179, 7.825], [8.159, 9.89, 11.968], [5.866, 0.78, 7.714], [6.666, 5.949, 23.993], [4.295, 9.588, 17.832], [4.917, 7.063, 23.702], [2.807, 0.48, 17.177], [6.665, 4.576, 25.465], [1.422, 10.08, 21.218], [1.418, 3.286, 25.093], [9.704, 1.763, 18.759], [3.168, 4.577, 25.464], [7.746, 2.586, 20.846], [8.417, 8.536, 25.089], [1.356, 4.7, 21.371], [1.42, 9.791, 23.506], [3.493, 2.199, 18.136], [6.726, 6.64, 19.834], [2.067, 0.363, 19.449], [3.166, 5.949, 23.991], [3.166, 9.826, 25.465], [10.167, 0.703, 23.989], [10.167, 4.579, 25.466], [3.167, 2.136, 25.52], [6.667, 7.386, 25.518], [3.478, 1.757, 20.078], [1.418, 4.54, 23.509], [9.908, 6.997, 20.018], [10.092, 5.869, 21.91], [2.923, 8.714, 21.242], [6.626, 5.445, 21.757], [5.677, 9.008, 15.497], [8.415, 4.541, 23.51], [8.417, 3.285, 25.093], [6.689, 0.123, 21.891], [10.167, 2.138, 25.517], [3.166, 7.385, 25.516], [4.917, 1.814, 23.703], [10.167, 7.389, 25.517], [5.426, 7.913, 20.692], [8.776, 5.931, 15.102], [10.498, 8.813, 20.619], [8.415, 9.79, 23.505], [5.241, 2.644, 20.799], [10.412, 3.391, 21.205], [1.181, 5.995, 19.853], [3.217, 5.758, 21.871], [8.416, 7.065, 23.701], [8.459, 5.444, 19.833], [8.823, 2.244, 16.153], [7.108, 4.894, 15.296], [2.14, 9.175, 16.323], [0.936, 8.136, 14.174], [9.492, 5.75, 16.9], [6.666, 0.7, 23.992], [3.814, 7.127, 16.744], [2.866, 3.539, 20.702], [10.166, 9.829, 25.459], [1.418, 8.536, 25.089], [4.916, 9.787, 23.508], [1.418, 1.817, 23.702], [8.563, 9.778, 21.339], [8.668, 4.251, 21.421], [4.918, 4.538, 23.507], [6.668, 2.136, 25.518], [6.668, 9.827, 25.464], [4.917, 8.533, 25.091], [8.114, 7.899, 20.772], [8.417, 1.817, 23.701], [3.166, 0.7, 23.993], [4.802, 9.587, 21.444], [1.416, 7.066, 23.7], [4.788, 4.518, 21.35], [10.166, 5.951, 23.993], [4.918, 3.285, 25.091], [7.851, 0.08, 19.621], [5.382, 3.434, 15.761], [9.545, 7.271, 18.136], [4.358, 2.424, 13.529], [10.15, 0.466, 21.892], [6.437, 7.564, 18.029], [4.064, 4.266, 17.399], [1.13, 1.928, 13.075], [6.532, 2.184, 18.344], [0.098, 4.115, 17.395], [10.366, 1.092, 12.407], [10.27, 5.988, 11.964], [5.156, 8.294, 16.938], [1.992, 7.624, 15.392], [0.177, 5.312, 13.41], [5.052, 0.364, 19.891], [10.152, 2.345, 17.227], [7.669, 4.93, 17.17], [5.109, 5.345, 19.54], [1.053, 6.459, 16.297], [8.438, 5.433, 11.707], [6.709, 1.474, 19.856], [9.053, 1.381, 13.615], [1.283, 7.178, 11.641], [9.47, 7.688, 12.208], [3.179, 7.191, 19.593], [3.185, 0.669, 21.872], [1.09, 1.356, 16.623]]}, "structure_after_r2SCAN": {"cell_angstrom": [10.5, 10.5, 31.0], "elements": "O O Si O O O O O O Si Si Si Si O O Si O Si O O O Si Si O O Si O O Si O O O O Si O Si Si O O Si O O O O O O O O Si O O O Si O O O O Si Si Si Si O Si Si O O O O O Si O O Hf O O Hf O Hf Hf O O O Hf Hf O O Hf O Hf O Hf O O O Hf O Hf O O O O O Hf O O O O O O O O O O O O O O O O Hf O O Hf Hf O O O Hf O O Hf Hf O O O Hf O O Hf Hf O Hf Hf Hf O O O O O O Pb O O O Mo Mo Mo Mo O O Mo O O O O Mo O O O Pb O O", "tags": "1100100101001000111011101110101010011110011010010110010101100001001110102121212121212111222222121111122122221112111121111112112222112222122121221111111111111111111111111111", "positions_angstrom": [[0.726, 4.83, 10.726], [4.483, 8.489, 10.121], [0.344, 5.976, 6.408], [9.718, 9.804, 5.596], [3.332, 4.827, 9.815], [4.152, 6.838, 8.094], [7.251, 0.693, 5.48], [7.843, 3.628, 13.838], [0.529, 8.757, 7.715], [6.877, 0.243, 11.489], [0.458, 9.596, 9.087], [3.5, 6.407, 6.667], [4.944, 6.504, 13.786], [6.832, 5.11, 6.958], [0.654, 3.058, 8.139], [5.507, 4.121, 6.826], [6.93, 0.096, 9.891], [8.718, 8.587, 11.162], [8.162, 5.649, 9.302], [6.113, 8.684, 8.1], [2.042, 2.572, 10.179], [4.882, 4.275, 9.824], [7.388, 6.037, 10.629], [4.323, 5.068, 6.21], [0.56, 9.86, 12.246], [1.677, 8.751, 11.626], [4.935, 5.051, 13.055], [5.189, 3.599, 8.334], [0.72, 2.074, 9.426], [5.562, 2.706, 5.954], [5.175, 7.548, 12.547], [8.28, 10.356, 7.684], [7.156, 1.714, 12.074], [6.818, 10.139, 8.367], [4.544, 0.043, 5.564], [2.2, 4.111, 10.742], [4.294, 3.675, 12.559], [5.5, 10.097, 11.99], [9.607, 9.101, 9.893], [5.759, 1.071, 6.117], [3.595, 9.379, 7.714], [6.208, 6.435, 14.756], [4.911, 3.232, 11.083], [9.48, 6.137, 7.337], [2.72, 3.996, 12.259], [8.721, 3.647, 7.688], [3.735, 7.748, 5.705], [1.686, 9.215, 10.06], [0.486, 8.895, 6.08], [10.176, 1.844, 10.748], [7.437, 7.668, 10.714], [1.92, 6.02, 6.885], [4.563, 8.34, 8.518], [4.299, 1.302, 15.946], [1.916, 9.595, 5.636], [5.906, 5.46, 10.334], [0.292, 7.362, 5.511], [4.591, 8.787, 11.718], [5.272, 2.212, 15.064], [8.717, 0.44, 6.212], [3.476, 9.358, 6.086], [0.119, 4.393, 5.929], [10.071, 3.192, 6.923], [7.651, 2.083, 13.604], [9.642, 1.796, 6.21], [0.574, 0.648, 8.711], [3.55, 6.851, 14.522], [3.098, 9.124, 12.256], [6.618, 1.375, 14.613], [8.234, 5.179, 7.825], [8.2, 9.893, 11.961], [5.866, 0.78, 7.714], [6.773, 5.991, 24.671], [4.332, 9.676, 18.322], [5.024, 7.105, 24.38], [3.199, 0.66, 17.406], [6.772, 4.618, 26.143], [1.529, 10.126, 21.876], [1.526, 3.328, 25.771], [9.75, 1.882, 19.057], [3.275, 4.618, 26.142], [7.86, 2.622, 21.524], [8.524, 8.578, 25.767], [1.461, 4.712, 22.034], [1.527, 9.833, 24.184], [3.821, 2.103, 18.639], [6.792, 6.726, 20.663], [2.054, 0.528, 20.203], [3.273, 5.991, 24.668], [3.274, 9.868, 26.143], [10.274, 0.745, 24.667], [10.274, 4.621, 26.144], [3.274, 2.178, 26.198], [6.774, 7.427, 26.196], [3.568, 1.783, 20.58], [1.526, 4.582, 24.187], [10.014, 7.017, 20.59], [10.191, 5.914, 22.556], [3.035, 8.763, 21.838], [6.731, 5.475, 22.472], [6.052, 8.864, 16.206], [8.522, 4.583, 24.188], [8.524, 3.327, 25.77], [6.812, 0.233, 22.546], [10.274, 2.179, 26.195], [3.273, 7.427, 26.193], [5.024, 1.856, 24.38], [10.274, 7.43, 26.195], [5.558, 8.013, 21.487], [9.103, 6.006, 15.362], [10.604, 8.846, 21.224], [8.522, 9.832, 24.183], [5.364, 2.687, 21.366], [10.486, 3.437, 21.853], [1.295, 6.024, 20.515], [3.301, 5.778, 22.546], [8.524, 7.107, 24.379], [8.514, 5.483, 20.471], [9.128, 2.135, 16.365], [7.434, 4.988, 15.294], [2.574, 9.285, 16.36], [1.17, 8.175, 14.325], [9.711, 5.839, 17.219], [6.774, 0.742, 24.67], [4.117, 7.084, 17.163], [2.967, 3.53, 21.368], [10.273, 9.871, 26.136], [1.525, 8.578, 25.767], [5.024, 9.829, 24.186], [1.526, 1.859, 24.38], [8.705, 9.797, 22.037], [8.771, 4.336, 22.095], [5.025, 4.58, 24.185], [6.775, 2.177, 26.196], [6.775, 9.868, 26.142], [5.024, 8.575, 25.769], [8.273, 7.931, 21.445], [8.524, 1.858, 24.379], [3.274, 0.742, 24.671], [4.871, 9.702, 22.127], [1.524, 7.107, 24.378], [4.86, 4.5, 22.044], [10.273, 5.993, 24.671], [5.025, 3.326, 25.769], [8.023, 0.127, 20.325], [5.752, 3.578, 15.789], [9.72, 7.167, 18.667], [4.49, 2.533, 13.652], [10.254, 0.494, 22.574], [6.469, 7.525, 18.794], [5.587, 4.036, 18.086], [1.291, 1.842, 13.06], [6.778, 2.173, 18.987], [0.212, 4.164, 17.628], [10.47, 1.072, 12.422], [10.326, 5.98, 11.976], [5.299, 8.299, 17.606], [2.216, 7.72, 15.582], [0.225, 5.321, 13.431], [5.196, 0.392, 20.517], [10.353, 2.358, 17.548], [7.784, 4.938, 17.28], [5.188, 5.447, 20.326], [1.207, 6.683, 16.597], [8.494, 5.43, 11.703], [6.856, 1.479, 20.573], [9.174, 1.356, 13.625], [1.343, 7.176, 11.678], [9.518, 7.682, 12.217], [3.301, 7.16, 20.249], [3.326, 0.725, 22.528], [1.356, 1.365, 17.124]]}, "run_times": ["melt and quench of 2 cells with the learned potential PET-MAD, 64 runs (172 atoms): 2,298 to 9,386 s each on 4 vCPUs (AMD EPYC, Intel Xeon).", "r²SCAN relaxation, 128 runs (172 atoms): 112 to 1,208 s each on 16 vCPUs (AMD EPYC, Intel Xeon).", "HSE06 single point, 4 runs (172 atoms): 526 to 946 s each on 16 vCPUs (AMD EPYC, Intel Xeon)."]}